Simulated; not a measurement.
{"formula": "LaNI", "space_group": "C2/m", "property": "spin–orbit splittings at the band edges", "method": {"name": "r²SCAN with spin–orbit coupling", "program": "dft", "known_error": "In our tests on 11 semiconductors with no atom heavier than tellurium, r²SCAN's split-off energies were typically 5% under the measured ones (in Carrier and Wei, arXiv:cond-mat/0403409), while its gaps are usually too narrow, and its spin splittings have had only one test against measurement (Sakano et al., arXiv:1205.3005)."}, "notes": ["The bands, and so the gap, were made self-consistent with spin–orbit coupling, with no atom moved.", "The crystal has an inversion, which with time reversal keeps every level twofold, so no band's spins are split.", "Coordinates of k are in the reciprocal axes of the conventional cell."], "caution": "The crystal's structure or ground state is in some doubt; see the notes after the results.", "structure": {"cell": {"a": 7.643, "b": 3.951, "c": 10.77, "beta": 102.38}, "sites": [["La", "4i", 0.0991, 0, 0.374], ["N", "4i", 0.4077, 0, 0.4743], ["I", "4i", 0.2919, 0, 0.8376]], "relaxed_in": "r²SCAN+rVV10", "starting_structure": "a calculated one from the Alexandria database"}, "values": {"r²SCAN_gap_without_the_coupling_eV": 0.83, "r²SCAN_gap_with_the_coupling_eV": 0.83, "valence_top_at": "near k = (0.56, 0.39, −0.15)", "conduction_bottom_at": "zone-boundary point k = (1, 0, 0)", "valence_spin_splitting_meV": 0, "valence_spin_splitting_coefficient_α_eV_Å": 0, "conduction_spin_splitting_meV": 0, "conduction_spin_splitting_coefficient_α_eV_Å": 0}, "ground_state": {"method": "r²SCAN+rVV10", "program": "dft", "energy_above_hull_meV_per_atom": 36, "magnetic_order": "none"}, "notes_on_the_results": {"notes": ["Without the coupling, neither edge is a threefold level that lies clear of the other bands, so no split-off energy is given.", "The remaining notes are on the crystal's structure and ground state.", "At its size, the gap in r²SCAN+rVV10 is typically 20 to 40% too narrow, by our tests, and can be under half the real one."]}, "run_times": {"this_property": ["r²SCAN single point, 2 runs (6 atoms): 10 s (60 k-points) and 21 s (240 k-points) on 4 vCPUs (Intel Xeon).", "r²SCAN single point with band energies (6 atoms, 144 k-points, bands at 230 k-points): 13 s on 16 vCPUs (Intel Xeon).", "r²SCAN single point with band energies (6 atoms, 144 k-points, bands at 28 k-points): 17 s on 4 vCPUs (Intel Xeon).", "r²SCAN+SOC single point with band energies (6 atoms, 98 k-points, with a search for the band edges over many further k-points): 13 s on 16 vCPUs (Intel Xeon).", "Together these used 10 vCPU-minutes."]}}